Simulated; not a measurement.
{"formula": "AgGaO2", "space_group": "R-3m", "property": "a first look at the mean thermal expansion and, from orthorhombic up, each axis's", "method": {"name": "quasi-harmonic phonons in a learned potential, starting from the crystal as relaxed in r²SCAN", "program": "the learned potential PET-MAD", "settings": {"potential": "PET-MAD"}, "run_in": "PET-MAD", "by_quantity": ["bulk modulus: PET-MAD, Reuss's bound at 300 K, on a structure that the potential relaxed and DFT didn't", "Grüneisen parameter: PET-MAD, quasi-harmonic to first order, on a structure that the potential relaxed and DFT didn't, at 300 K", "heat capacity: PET-MAD, quasi-harmonic to first order, at constant pressure, on a structure that the potential relaxed and DFT didn't, at 300 K", "linear thermal expansion: PET-MAD, quasi-harmonic to first order, on a structure that the potential relaxed and DFT didn't, at 300 K; a mean over directions", "mean linear thermal expansion: PET-MAD, quasi-harmonic to first order, on a structure that the potential relaxed and DFT didn't; a mean over directions"], "in_general": "The potential, not DFT, relaxes the crystal, whose phonons are calculated with it pulled and pushed. Grüneisen's relation gives the expansion, at the volume of 0 K. A potential's phonons can change erratically with strain. Which axis expands most is often wrong. The potential gives the forces and stresses. Our own scripts relax the crystal and take its compliance and force constants by finite differences, phonopy interpolates those, and the scripts sum over the modes.", "caveats": ["This first-order formula was chosen here over the full quasi-harmonic one because it matched measured expansions better, and this crystal may have been among those compared."]}, "caution": "Some of these results are doubtful; see the notes after them.", "structure": {"cell": {"a": 2.984, "c": 18.626}, "sites": [["Ag", "3a", 0, 0, 0], ["Ga", "3b", 0, 0, 0.5], ["O", "6c", 0, 0, 0.1128]], "relaxed_in": "r²SCAN", "starting_structure": "a calculated one from the Open Quantum Materials Database"}, "values": {"mean_linear_thermal_expansion_at_300_K_by_a_learned_potential_in_10⁻⁶/K": 9.5, "mean_linear_thermal_expansion_from_300_to_1000_K_by_a_learned_potential_in_10⁻⁶/K": 11.0, "mean_Grüneisen_parameter_at_300_K_by_a_learned_potential": 1.49, "thermal_pressure_coefficient_at_300_K_by_a_learned_potential_in_MPa/K": 4.11, "Reuss_bulk_modulus_at_300_K_by_a_learned_potential_in_GPa": "140.9 (and 148.0 at 0 K without vibrations)", "heat_capacity_at_constant_pressure_at_300_K_by_a_learned_potential_in_J/(K·mol_of_atoms)": 20.3, "thermal_expansion_along_a_at_300_K_by_a_learned_potential_in_10⁻⁶/K": 12.0, "thermal_expansion_along_b_at_300_K_by_a_learned_potential_in_10⁻⁶/K": 12.0, "thermal_expansion_along_c_at_300_K_by_a_learned_potential_in_10⁻⁶/K": 4.6}, "notes_on_the_results": {"notes": ["Thermal expansion, quasi-harmonic to first order, in the learned potential PET-MAD, which learned r²SCAN. The potential itself relaxed the crystal, to 11.98 Å³ per atom, and every value here is for that structure, which DFT didn't relax. The phonons are on a dense mesh, with the crystal pulled and pushed a little. The axes are those of its cell in R-3m, with a = 2.98 and c = 18.66 Å. The values along them are very unsure: the length of our pulls alone can part two equivalent directions by 10 × 10⁻⁶/K, as it did when hcp Zr was treated as orthorhombic. It leaves out electrons, spins, defects, melting and other changes of phase, and any anharmonicity beyond the modes' shift with strain.", "At 300 K the mean linear coefficient is 9.5 × 10⁻⁶/K: 12.0 across c and 4.6 along c. The mean coefficient is 4.4 at 100 K, 7.8 at 200 K, 10.4 at 400 K, 10.9 at 500 K, 11.3 at 700 K, 11.5 at 1000 K and 11.6 at 1300 K, and averages 11.0 from 300 to 1000 K. The modes and the stiffness are kept as at 0 K, so a real crystal's coefficient usually rises further when hot.", "At 300 K the coefficient is the mean Grüneisen parameter, 1.49, times the heat capacity, 2.76 J/(K cm³), over three times the bulk modulus, 143.7 GPa by Reuss's bound, all at the volume that zero-point motion gives at 0 K. The first two multiply to the thermal pressure coefficient, by which the pressure rises at fixed volume: 4.11 MPa/K.", "The lower half of the modes, at 156 cm⁻¹ on average and with 49% of their kinetic energy on Ag, have a Grüneisen parameter of 1.45, and add 5.5 × 10⁻⁶/K to the mean coefficient. For the upper half (473 cm⁻¹, 92% on O) those are 1.54 and 4.1.", "If the cell were held, the thermal pressure would grow by 4.27 across c and 3.54 along c, in MPa/K. The compliances that turn that into strain, at the volume of 0 K, are S₁₁ + S₁₂ = 3.29, S₁₃ = −0.59 and S₃₃ = 2.74 per TPa.", "Zero-point motion changes the static crystal's volume by +0.79%, and warming to 300 K by a further +0.51%. That takes the bulk modulus from the static crystal's 148.0 GPa to 140.9. The heat capacity at 300 K is 20.0 J/(K·mol of atoms) at constant volume, and 20.3 at constant pressure."], "on_the_method": {"caveats": ["The phonons are on a dense mesh, with the crystal pulled and pushed a little. The axes are those of its cell in R-3m, with a = 2.98 and c = 18.66 Å. The values along them are very unsure: the length of our pulls alone can part two equivalent directions by 10 × 10⁻⁶/K, as it did when hcp Zr was treated as orthorhombic. It leaves out electrons, spins, defects, melting and other changes of phase, and any anharmonicity beyond the modes' shift with strain."]}}, "run_times": {"this_calculation": ["The learned potential PET-MAD, relaxation (4 atoms): 11 s on 4 vCPUs (AMD EPYC).", "The learned potential PET-MAD, relaxation, and quasi-harmonic phonons in supercells (4-atom unit cell): 54 s on 4 vCPUs (AMD EPYC).", "Together these used 4.3 vCPU-minutes."]}}